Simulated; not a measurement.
{"formula": "C19H11NO2RuS", "space_group": "P-1", "property": "Mössbauer parameters", "of": {"nucleus": "99Ru"}, "method": {"name": "r²SCAN+rVV10", "program": "dft", "known_error": "In our tests its isomer shifts missed 11 measured ones by 0.06 mm/s on average, of a range of 1.9."}, "notes": ["The parameters are for atoms at rest. Velocities are for the γ ray of 89.4 keV. The coupling is eQVzz, for the excited level's tabulated quadrupole moment Q of +231 mb (Stone, IAEA, INDC(NDS)-0833, 2021).", "The isomer shift is against Ru metal, from the density at the nucleus by a straight line that is fitted to the measured shifts of 11 sites. Four of those are complex ions, which we calculated in salts of our own choice. We haven't compared this nucleus's calculated couplings with measured ones.", "The remaining notes are on the crystal's structure and ground state.", "In a crystal of molecules, the gap in r²SCAN+rVV10 was typically 35 to 45% narrower than by G₀W₀ in our tests."], "values": {"sites": {"Ru": {"isomer_shift_mm_per_s": -0.09, "quadrupole_coupling_mm_per_s": -1.38, "Vzz_1e21_V_per_m2": -17.8, "asymmetry": 0.07, "Vzz_axis": "towards a neighbouring C"}}}, "structure": {"cell": {"a": 8.596, "b": 9.518, "c": 10.201, "alpha": 105.36, "beta": 90.28, "gamma": 108.84}, "sites": [["N", "2i", 0.2263, 0.2197, 0.304], ["H", "2i", 0.029, 0.3708, 0.1234], ["H", "2i", 0.1089, 0.4714, 0.5254], ["H", "2i", 0.1559, 0.8349, 0.9617], ["H", "2i", 0.2644, 0.718, 0.6957], ["H", "2i", 0.2838, 0.5966, 0.2084], ["H", "2i", 0.3101, 0.4642, 0.9742], ["H", "2i", 0.3597, 0.7116, 0.9256], ["H", "2i", 0.3972, 0.0748, 0.0278], ["H", "2i", 0.4092, 0.2903, 0.9351], ["H", "2i", 0.4587, 0.3257, 0.4082], ["H", "2i", 0.5093, 0.5704, 0.3469], ["Ru", "2i", 0.156, 0.0269, 0.381], ["C", "2i", 0.0375, 0.914, 0.8227], ["C", "2i", 0.0411, 0.037, 0.7681], ["C", "2i", 0.106, 0.2269, 0.2216], ["C", "2i", 0.1207, 0.3285, 0.653], ["C", "2i", 0.126, 0.3635, 0.1866], ["C", "2i", 0.1553, 0.471, 0.6243], ["C", "2i", 0.1627, 0.9282, 0.9179], ["C", "2i", 0.1722, 0.178, 0.8155], ["C", "2i", 0.1836, 0.3217, 0.7784], ["C", "2i", 0.243, 0.6092, 0.7196], ["C", "2i", 0.2487, 0.9066, 0.2548], ["C", "2i", 0.2686, 0.4898, 0.2337], ["C", "2i", 0.2674, 0.4646, 0.8743], ["C", "2i", 0.2961, 0.6054, 0.8471], ["C", "2i", 0.297, 0.0637, 0.9565], ["C", "2i", 0.3017, 0.1862, 0.9055], ["C", "2i", 0.3405, 0.0989, 0.5184], ["C", "2i", 0.3661, 0.3406, 0.3461], ["C", "2i", 0.3929, 0.4773, 0.3127], ["O", "2i", 0.3023, 0.8317, 0.172], ["O", "2i", 0.4561, 0.14, 0.5941], ["S", "2i", 0.0102, 0.8294, 0.4777]], "relaxed_in": "r²SCAN+rVV10", "starting_structure": "a measured one from the Crystallography Open Database"}, "ground_state": {"method": "r²SCAN+rVV10", "program": "dft", "energy_above_hull_meV_per_atom": 221, "magnetic_order": "none"}, "notes_on_the_results": {"notes": ["By Löwdin's projections, Ru's d orbitals hold 6.99 electrons, and dxy + dx²−y² − (dxz + dyz)/2 − dz² is −0.08, with z along the axis of Vzz. These counts move charge from anions to cations, so they compare only between sites with like neighbours, and to about 0.03 electron. A positive imbalance makes Vzz more positive, but uneven p orbitals, which aren't counted, often outweigh it."]}, "run_times": {"this_property": ["r²SCAN+rVV10 single point with electric field gradients (70 atoms, 60 k-points): 65 s on 16 vCPUs (Intel Xeon).", "r²SCAN+rVV10 single point (70 atoms, 60 k-points): 2.0 min on 16 vCPUs (Intel Xeon).", "Together these used 50 vCPU-minutes."]}}